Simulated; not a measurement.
{"formula": "Mg2SiS4", "space_group": "Pnma", "property": "point defect", "of": {"defect": "Si on Mg's site", "site": ["Mg", "4a", 0, 0, 0]}, "method": {"name": "r²SCAN supercell at one k-point, searched from several starting structures in PBEsol, corrected for its size, and set against HSE06's band edges", "program": "VASP 6.6.1, with our DFT code for the band edges and the permittivity, and pydefect 0.10.1 for the correction", "known_error": "This sort of defect wasn't checked systematically, but donors' levels deeper than 0.1 eV were 0.4 eV from measured ones on average, and anion vacancies' 0.6 eV; formation energies were 0.5 eV off for Schottky and Frenkel pairs, nearly all in halides, and a like calculation of neutral oxygen vacancies was 0.8 eV off."}, "notes": ["The remaining notes are on the crystal's structure and ground state.", "The gap in r²SCAN is typically 20 to 30% too narrow, by our tests."], "caution": "Some of these results are doubtful; see the notes after them.", "structure": {"cell": {"a": 12.722, "b": 7.434, "c": 5.926}, "sites": [["Mg", "4a", 0, 0, 0], ["Mg", "4c", 0.2312, 0.25, 0.4927], ["Si", "4c", 0.4105, 0.25, 0.9059], ["S", "4c", 0.065, 0.25, 0.739], ["S", "4c", 0.4078, 0.25, 0.2611], ["S", "8d", 0.1661, 0.5242, 0.2533]], "relaxed_in": "r²SCAN", "starting_structure": "a calculated one from the Materials Project"}, "values": {"host_band_gap_eV": 4.03, "stable_charges": [2, 1, 0], "transition_levels": [{"charges": "+2/+1", "above_valence_band_eV": 1.64, "below_conduction_band_eV": 2.39}, {"charges": "+1/0", "above_valence_band_eV": 1.95, "below_conduction_band_eV": 2.08}], "formation_energy_with_fermi_level_at_valence_band_top_eV": {"+2": -1.75, "+1": -0.11, "0": 1.84, "-1": 6.12, "-2": 10.21}, "formation_energy_with_fermi_level_in_mid_gap_eV": 1.84, "growth_for_these_energies": {"favours_the_defect": "most", "chemical_potentials_from_elements_at_0_K_eV": {"Si": 0.0, "Mg": -2.37}, "in_equilibrium_with": ["elemental Si", "solid SiS₂ from the Materials Project"]}, "opposite_growth": {"chemical_potentials_from_elements_at_0_K_eV": {"Si": -2.58, "Mg": -3.35}, "in_equilibrium_with": ["elemental S", "solid MgS from the Materials Project"], "adds_to_formation_energy_eV": 1.6}, "unpaired_electrons": {"+2": 0, "+1": 1, "0": 0}, "capture_of_a_carrier": {"charge_before": 1, "captures": "electron", "zero_phonon_line_eV": 2.08, "relaxation_energy_eV": 0.68, "mean_phonon_energy_meV": 35, "huang_rhys_factor": 19.3, "classical_barrier_to_nonradiative_capture_eV": 0.71, "emission_peak_if_radiative_eV": 1.39, "emission_width_at_300_K_eV": 0.48}}, "ground_state": {"method": "r²SCAN", "program": "our DFT code", "energy_above_hull_meV_per_atom": 0, "magnetic_order": "none"}, "notes_on_the_results": {"notes": ["Charges from +2 to −2 were calculated, in a supercell of 56 atoms whose images lie 9.5 Å apart. There, at one mean-value k-point, away from Γ, VASP relaxed 18 defect structures with PBEsol, and then, with r²SCAN, the best at each charge that the defect held. A relaxation stops, often at its first step in the second functional, once it is predicted to gain under 4 meV more in the first or 8 meV in the second, and that gain is counted. One that runs out of steps may have up to 50 meV left. The size correction (after Kumagai and Oba) uses a static permittivity of 8.5 to 9.5 by axis. Of two sites it is on the one that is lowest at a charge of +2, by 0.44 eV in PBEsol. Its other charges were started only there, and on another site its levels may differ.", "Aligned by the mean electrostatic potential, HSE06's valence-band top lies 0.46 eV below r²SCAN's, and its conduction-band bottom 0.11 eV above r²SCAN's, whose gap is 3.46 eV with the supercell's settings. Unless it is said below, a deep level stays put while those edges move, so its depth changes by that edge's shift.", "No negative state was found to be stable in the gap (though the crossing (0/−1) lies only 0.26 eV inside the conduction band).", "At a charge of +2, it has 6 S at 2.34 to 2.44 Å, where Mg had 6 S at 2.56 to 2.61 Å. At a charge of +1, with one unpaired electron and 43% of the atoms' spin on one Si, it has 6 S at 2.45 to 2.51 Å, where Mg had 6 S at 2.56 to 2.61 Å. At a charge of 0, it has 6 S at 2.58 to 2.62 Å, where Mg had 6 S at 2.56 to 2.61 Å.", "At a charge of −2 it or the atoms near it can rearrange, but the best such structure that was found misses being stable by 0.32 eV where it comes nearest: it has 4 S at 2.20 to 2.75 Å, where Mg had 6 S at 2.56 to 2.61 Å (of which 2 S are now 2.84 to 2.90 Å away).", "At a charge of +1 the defect can capture an electron from the conduction-band bottom, which frees 2.08 eV. The atoms then move, by 2.3 amu^½ Å in mass-weighted distance, and give 0.68 eV to phonons, so the emission peaks at 1.39 eV. Of that relaxation, 0.19 eV is the correction for the cell's size, mostly for the ions' polarisation beyond it. The motion and its forces are only those within the cell. By the forces that set off that motion, the phonons' mean energy is 35 meV, and so the Huang–Rhys factor is 19. That makes the band 0.37 eV wide at half its height in the cold, and 0.48 eV at 300 K. The two states' parabolas cross 0.71 eV up, which is the classical barrier to capture without light. Any error in HSE06's gap passes into these energies. Stiff modes rule the phonons' mean energy, so the Huang–Rhys factor is a lower bound. In our tests in GaN, this method's emission peaks were 0.15 to 0.9 eV too low.", "With the Fermi level less than 0.87 eV above the valence-band top its energy is below zero, so it would form until it had pushed the Fermi level back.", "Only the nearest neighbours are listed, so longer bonds may be left out. HSE06 often makes so wide a gap too narrow, by a few tenths of an eV or, in the widest, by over 2 eV, so levels may lie further from one edge or both than is given, and one just inside the true gap may be missed. The edges' error also passes into the formation energies of charged states, and of those with a shallow or localised carrier."]}, "run_times": {"this_property": ["Our DFT code, r²SCAN single point (28 atoms, 16 k-points): 14 s on 4 vCPUs (AMD EPYC).", "Our DFT code, HSE06 single point (28 atoms, 18 k-points): 57 s on 32 vCPUs (AMD EPYC).", "Our DFT code, r²SCAN single point with band energies (28 atoms, 40 k-points, bands at 4 k-points): 11 s on 16 vCPUs (AMD EPYC).", "Our DFT code, r²SCAN DFPT Γ-point phonons, permittivity and Born charges with their ground state (28 atoms, 16 k-points, further k-points of its own for the field's response): 87 s on 16 vCPUs (AMD EPYC).", "pydefect, finite-size charge corrections, 18 runs: 2 to 3 s each on 4 vCPUs, summing to 37 s.", "Its runs, timed or not, include those on the perfect crystal, and any on an element, but not those behind its hull of competing phases."]}}